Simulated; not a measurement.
{"formula": "TaOs3Be8", "space_group": "P3m1", "property": "plasma frequency and Fermi velocity", "method": {"name": "r²SCAN", "program": "The DFT code and BoltzTraP2 26.3.1", "known_error": "In our tests on 28 metals, its plasma frequencies missed the measured ones by 13% in the median and were mostly too high, most of all in the magnets Fe and FeSn, at 1.7 and 2.6 times the measured."}, "notes": ["BoltzTraP2 interpolated the bands from 211 irreducible k-points. The sums over the Fermi surface are at 300 K, without spin–orbit coupling. The plasma frequency is Drude's, unscreened. All electrons are taken to have one mean free path λ, which isn't calculated. Correlations that make electrons heavier are left out."], "structure": {"cell": {"a": 4.382, "c": 7.175}, "sites": [["Ta", "1a", 0, 0, 0], ["Os", "1a", 0, 0, 0.3689], ["Os", "1b", "1/3", "2/3", 0.4973], ["Os", "1b", "1/3", "2/3", 0.8839], ["Be", "1c", "2/3", "1/3", 0.4403], ["Be", "1c", "2/3", "1/3", 0.9323], ["Be", "3d", 0.4962, 0.5038, 0.1988], ["Be", "3d", 0.8348, 0.1652, 0.6783]], "relaxed_in": "r²SCAN", "starting_structure": "a calculated one from the Alexandria database"}, "values": {"plasma_frequency_eV": 3.5, "rms_fermi_velocity_1e5_m_per_s": 4.68, "resistivity_times_mean_free_path_1e-16_ohm_m2": 20.0, "lowest_plasma_frequency_eV": 2.53, "highest_plasma_frequency_eV": 3.89, "resistivity_times_mean_free_path_along_best_axis_1e-16_ohm_m2": 16.3, "resistivity_times_mean_free_path_along_worst_axis_1e-16_ohm_m2": 36.7}, "ground_state": {"method": "r²SCAN", "program": "dft", "energy_above_hull_meV_per_atom": 0, "magnetic_order": "none"}, "notes_on_the_results": {"notes": ["The plasma frequency is 3.89 eV in the ab plane and 2.53 along c, with a root mean square of 3.50. On their own k-mesh, these sums have 0.21 states per eV and atom at the Fermi level.", "The resistivity times λ is 16.3 × 10⁻¹⁶ Ω m² in the ab plane and 36.7 along c, with a harmonic mean of 20.0."]}, "run_times": {"this_property": ["r²SCAN single point with band energies (12 atoms, 450 k-points, bands at 82 k-points): 24 s on 4 vCPUs (Intel Xeon).", "r²SCAN single point with band energies, 2 runs (12 atoms, 450 k-points): 8 s (bands at 211 k-points) and 18 s (bands at 320 k-points) on 16 vCPUs (Intel Xeon).", "BoltzTraP2, band interpolation and Boltzmann transport, 2 runs (12 atoms, 5 bands): 4 s (82 irreducible k-points) and 5 s (211 irreducible k-points) on 4 vCPUs (Intel Xeon).", "Together these used 9.1 vCPU-minutes."]}}